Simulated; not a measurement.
{"formula": "Cs4Zn3F10", "space_group": "Cmce", "property": "large polarons", "method": {"name": "r²SCAN, by Fröhlich's model and Feynman's solution of it, from the band masses, the Born charges and the vibrations at Γ", "program": "dft", "known_error": "In our tests on six simple semiconductors and halides, the electrons' coupling lay within 20% of the value that follows from measurements in five (listed by Devreese, arXiv:cond-mat/0004497) and was half of it in CuCl (whose measured phonon we took from memory), and holes, edges of d or f bands and compounds of Pb, Bi or Po weren't tested."}, "notes": ["Masses are in electron masses, at the polar phonons' energy from each band edge, and α is the Fröhlich coupling. The model leaves out short-range forces, which can trap a carrier whatever its α.", "Here k is in the reciprocal vectors of the cell that is given.", "The remaining notes are on the crystal's structure and ground state.", "The gap of a halide in r²SCAN is typically 25 to 35% too narrow, by our tests."], "structure": {"cell": {"a": 6.199, "b": 14.524, "c": 13.796}, "sites": [["Cs", "8f", 0, 0.0446, 0.3612], ["Cs", "8f", 0, 0.2442, 0.1091], ["Zn", "4a", 0, 0, 0], ["Zn", "8f", 0, 0.1208, 0.8444], ["F", "8e", 0.25, 0.3873, 0.25], ["F", "8f", 0, 0.0247, 0.145], ["F", "8f", 0, 0.2467, 0.352], ["F", "16g", 0.2143, 0.0995, 0.9626]], "relaxed_in": "r²SCAN", "starting_structure": "a measured one from the Crystallography Open Database"}, "values": {"electron_frohlich_coupling": 4.62, "electron_polaron_binding_meV": 152, "electron_polaron_mass_m_e": 1.6, "hole_frohlich_coupling": 31.1, "hole_polaron_binding_meV": null, "hole_polaron_mass_m_e": null, "mean_longitudinal_polar_phonon_meV": 31}, "ground_state": {"method": "r²SCAN", "program": "dft", "energy_above_hull_meV_per_atom": 0, "magnetic_order": "none"}, "notes_on_the_results": {"notes": ["ε∞ is 2.34 and ε₀ is 8.29, and 1/ε∞ − 1/ε₀, as a mean over directions, is 0.305. The longitudinal polar modes that screen most lie between 14 and 56 meV. One mean stands for them only roughly.", "Electrons, at Γ: the conductivity mass is 0.48, and α uses ⟨√m⟩² = 0.48. Summed over the polar modes, α is 4.62, and with a mean phonon of 31 meV the length √(ħ/2mω) is 16.1 Å. The polaron is bound by 152 meV, and its mass is 1.6.", "Holes, at the zone-boundary point k = (0, 1, 0): the conductivity mass is 21, and α uses ⟨√m⟩² = 23. Summed over the polar modes, α is 31.06, and with a mean phonon of 31 meV the length √(ħ/2mω) is 2.3 Å. The polaron is bound by 3290 meV, and its mass is 740000. With the band's anisotropy, the coupling adds to the polaron's mass, to first order, as α = 47.47 would in a round band. By direction and band, the masses run from about 3.5 to 160 or more, so one mass stands for them only roughly. The polaron's binding and mass count as no value, since so strongly coupled a carrier may well trap itself and hop, which a large polaron's model doesn't describe. Many carriers would lie further from the edge than the band was followed, so the conductivity mass and the polaron's mass are rough.", "Each band within 0.12 eV of an edge is calculated out to 0.4 Å⁻¹ from it, and interpolated smoothly between the calculated directions. The conductivity mass is from the carriers' mean squared speed in those bands, by Boltzmann's weights. Their kT is set to two fifths of the phonons' energy, so that a parabolic band's current would be carried at that energy.", "For the coupling and the range of masses, a band is taken as a parabola in each direction, which understates α and the polaron's mass where it flattens further out. Where it doesn't reach the phonons' energy, the parabola is fitted where it comes nearest to that, and is rough. In the coupling, a split-off band counts by its Boltzmann factor at 300 K, or is left out if it's over 0.04 eV away and flat in some direction. A polaron's mass is the conductivity mass times the factor that Feynman's whole solution gives for the ellipsoid that best fits its band."]}, "run_times": {"this_property": ["r²SCAN DFPT Γ-point phonons, permittivity and Born charges with their ground state (34 atoms, 16 k-points, further k-points of its own for the field's response): 3.1 min on 16 vCPUs (Intel Xeon).", "r²SCAN single point with band energies, 2 runs (34 atoms, 16 k-points, bands at 56 k-points): 40 to 43 s each on 16 vCPUs (Intel Xeon).", "Together these used 72 vCPU-minutes."]}}